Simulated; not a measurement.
{"material": "Ni₂Ge on CdS(0001)", "family": "semiconductors under one contact", "design": {"semiconductor": "CdS", "face": "(0001)", "contact": "Ni2Ge"}, "name": "Ni₂Ge on CdS(0001)", "semiconductor": "CdS", "semiconductor_face": "(0001)", "contact": "Ni2Ge", "contact_structure": "Co₂Si type", "contact_space_group": "Pnma", "spin": "none, so any magnetic order is left out", "terminating_element": null, "segregated_element": null, "method": "Periodic cells of alternating semiconductor and contact, each with two interfaces and its own orientation of the contact, which takes the strain. The learned potential PET-MAD chose each cell's endings and arrangement. Our DFT code then relaxed all but the semiconductor's middle in r²SCAN (PAW, 480 eV). A barrier joins r²SCAN's Fermi level to the bulk's HSE06 band edges through the electrostatic potential in that middle, with spin–orbit coupling in the valence edge. It is the named face's, and the interface energy is the mean of that face's and the opposite one's. The interface energy is against the bulk semiconductor and the strained contact, whose strain energy is the learned potential's, at the chemical potentials given, which are in the middle of any range that is left free, and against the pure element for any added atoms. That with no reservoir has each cell at the potentials that favour it least, of those that the two crystals allow. A relaxation has settled once its forces are under 0.12 eV/Å and the next step promises under 0.03 eV, or once they are under 0.35 eV/Å and two steps have gained under 0.03 eV.", "check_against_measurements": {"summary": "The calculated electron barriers were compared with 84 published values, for cleanly laid metals and a few silicides on 16 semiconductors, and their difference between two semiconductors under one contact was 0.42 eV off (root mean square), or 0.38 eV without two partly finished cases. Diamond, SiC, GaN and ZnO were then set aside, as their barriers had been 0.6 to 1.2 eV off in separate checks of changing the contact, and on the other eleven it was 0.30 eV off, against 0.58 eV for predicting none, with barriers that were 0.16 eV too low on average, and nearly 0.4 eV on ZnS, ZnTe and CdTe. The difference between two contacts on one III–V crystal was worse than predicting none, and so was that between two nitrides or other such compounds on Si or Ge. On Ge, counting a later comparison, six of the seven contacts that were calculated under 0.35 eV measure 0.49 to 0.60. The ordered alloys, InAs, GaSb, AlSb, AlP, BP, BAs, BeTe, CdSe, the polar faces of CdS, compound contacts on any of these but Si and Ge, hole barriers, interface energies and the effect of changing the face are unchecked.", "properties": {"electron barrier": {"bar": "missed, with an error in a change of 0.42 eV, against a bar of 0.40 and 1.50 for predicting no change, once two partly finished cases are counted", "least_change_taken_as_resolved": "0.45 eV"}}, "failed": {"a barrier's change between two contacts on one III–V crystal": "an error in a change of 0.22 eV, against a bar of 0.40 and 0.17 for predicting no change", "a barrier's change between two nitrides or other such compounds on Si or Ge": "an error in a change of 0.36 eV, against a bar of 0.40 and 0.26 for predicting no change"}}, "notes": ["on this polar face the barrier is rough, as the potential's slope in the semiconductor's middle is followed in a straight line to the face", "every interface is clean and at 0 K; the search lets the outer 3 to 4 Å of each crystal mix, which for a reactive metal can take up most or all of the contact, as that may be only 11 Å thick", "the search is short and can miss the lowest arrangement, and the barriers have no image lowering or band bending", "the k-mesh is shifted to leave out the zone's centre, so states at a band's very edge aren't sampled; a negative barrier means that the Fermi level lies in the band, and its size is rough", "VASP supplied the band edges' small steps from the k-mesh to the true extrema, and the spin–orbit shift", "the search could add or remove outer atoms, so the element that meets the contact needn't be the one that usually ends this face"], "caution": "Some of these results are doubtful; see the notes after them.", "electron_barrier_eV": 0.27, "hole_barrier_eV": 1.89, "hse06_band_gap_eV": 2.16, "interface_energy_J_per_m2": 1.04, "interface_energy_with_no_reservoir_J_per_m2": 1.37, "values_are": "means over the cells", "cells_without_a_result": 0, "barrier_standard_error_eV": 0.11, "barrier_standard_error_is": "from these cells' scatter", "chemical_potentials_against_the_elements_eV": {"Cd": -0.81, "S": -0.81, "Ni": -0.19, "Ge": -0.39}, "cells": [{"contact_face": "(100)", "contact_strains_percent": [1.6, -4.6], "area_angstrom2": 105.4, "formula": "Cd56Ge48Ni94S56", "electron_barrier_eV": 0.2, "hole_barrier_eV": 1.96, "interface_energy_J_per_m2": 1.04, "rough_electron_barrier_at_the_opposite_face_eV": 0.34, "k_mesh": [4, 2, 1], "largest_force_eV_per_angstrom": 0.05, "relaxation_settled": true, "thickest_mixed_layer_angstrom": 0.0, "contact_atoms": 142, "contact_atoms_over_3.6_angstrom_from_the_semiconductors": 108, "structure_from_the_learned_potential": {"lattice_angstrom": [[0.0, 7.223, 0.0], [-14.596, -3.612, 0.0], [6.068, -0.548, 43.02]], "species": ["Ni", "Ni", "Ni", "Ni", "Ni", "Ni", "Ni", "Ni", "Ni", "Ni", "Ni", "Ni", "Ni", "Ni", "Ni", "Ni", "Ge", "Ni", "Ge", "Ge", "Ge", "Ge", "Ge", "Ge", "Ge", "Ni", "Ni", "Ni", "Ni", "Ni", "Ni", "Ni", "S", "S", "S", "S", "S", "S", "S", "Cd", "Cd", "Cd", "Cd", "Cd", "Cd", "Cd", "S", "S", "S", "S", "S", "S", "S", "Cd", "Cd", "Cd", "Cd", "Cd", "Cd", "Cd", "S", "S", "S", "S", "S", "S", "S", "Cd", "Cd", "Cd", "Cd", "Cd", "Cd", "Cd", "S", "S", "S", "S", "S", "S", "S", "Cd", "Cd", "Cd", "Cd", "Cd", "Cd", "Cd", "S", "S", "S", "S", "S", "S", "S", "Cd", "Cd", "Cd", "Cd", "Cd", "Cd", "Cd", "S", "S", "S", "S", "S", "S", "S", "Cd", "Cd", "Cd", "Cd", "Cd", "Cd", "Cd", "S", "S", "S", "S", "S", "S", "S", "Cd", "Cd", "Cd", "Cd", "Cd", "Cd", "Cd", "S", "S", "S", "S", "S", "S", "S", "Cd", "Cd", "Cd", "Cd", "Cd", "Cd", "Cd", "Ni", "Ni", "Ni", "Ge", "Ge", "Ge", "Ge", "Ni", "Ni", "Ni", "Ge", "Ge", "Ge", "Ge", "Ni", "Ni", "Ni", "Ni", "Ni", "Ni", "Ni", "Ni", "Ni", "Ni", "Ni", "Ni", "Ni", "Ni", "Ni", "Ni", "Ge", "Ge", "Ge", "Ge", "Ge", "Ge", "Ge", "Ge", "Ni", "Ni", "Ni", "Ni", "Ni", "Ni", "Ni", "Ni", "Ni", "Ni", "Ni", "Ni", "Ni", "Ni", "Ni", "Ni", "Ge", "Ge", "Ge", "Ge", "Ge", "Ge", "Ge", "Ge", "Ni", "Ni", "Ni", "Ni", "Ni", "Ni", "Ni", "Ni", "Ni", "Ni", "Ni", "Ni", "Ni", "Ni", "Ni", "Ni", "Ge", "Ge", "Ge", "Ge", "Ge", "Ge", "Ge", "Ge", "Ni", "Ni", "Ni", "Ni", "Ni", "Ni", "Ni", "Ni", "Ni", "Ni", "Ni", "Ni", "Ni", "Ni", "Ni", "Ni", "Ge", "Ge", "Ge", "Ge", "Ge", "Ge", "Ge", "Ge"], "cartesian_positions_angstrom": [[-10.931, -1.152, -17.317], [-10.959, 2.457, -17.314], [-3.61, 6.071, -17.289], [-3.64, 2.46, -17.253], [-8.402, 2.459, -16.774], [-1.015, 2.465, -16.711], [-1.05, 6.062, -16.698], [-8.335, -1.155, -16.677], [-5.122, 0.625, -16.108], [-5.123, 4.298, -16.108], [-12.596, -2.949, -16.108], [-12.603, 0.65, -16.103], [-10.022, 4.274, -15.725], [-10.024, 0.642, -15.723], [-2.647, 0.724, -15.631], [-2.644, 4.196, -15.622], [-0.304, 0.614, -15.131], [-6.359, 2.461, -15.076], [-0.305, 4.315, -15.089], [-7.714, 0.611, -15.096], [-7.719, 4.308, -15.084], [-3.927, 6.069, -14.911], [-11.354, -1.152, -14.925], [-11.217, 2.458, -14.908], [-3.986, 2.458, -14.721], [-6.287, -1.15, -14.597], [-13.601, -1.151, -14.467], [-13.481, 2.474, -14.467], [-1.636, 6.083, -14.265], [-8.895, 2.454, -14.291], [-9.11, -1.152, -14.238], [-1.484, 2.455, -14.182], [-0.031, 2.384, -12.387], [-6.24, -1.168, -12.336], [-12.699, 2.456, -12.316], [-4.185, 2.448, -12.265], [-10.247, -1.21, -12.26], [-8.431, 2.414, -12.143], [-2.061, 6.093, -12.106], [-12.43, 0.033, -11.631], [-10.556, 3.611, -11.452], [-6.319, 3.666, -11.466], [-2.093, 3.675, -11.415], [-4.208, 0.028, -11.402], [-8.233, 0.029, -11.295], [-0.031, 0.074, -11.241], [-12.506, -0.014, -9.033], [-6.258, 3.621, -8.911], [-10.465, 3.611, -8.896], [-2.077, 3.606, -8.885], [-4.185, 0.016, -8.866], [-8.344, 0.006, -8.787], [0.012, 7.244, -8.75], [-10.469, -1.208, -8.051], [-8.357, 2.448, -8.05], [-12.496, 2.346, -8.042], [-2.108, 6.018, -8.044], [-4.181, 2.426, -8.04], [-14.561, -1.149, -8.034], [-6.251, -1.215, -8.029], [-14.596, -1.204, -5.5], [-10.426, -1.204, -5.5], [-12.511, 2.408, -5.5], [-6.256, -1.204, -5.5], [-8.341, 2.408, -5.5], [-2.085, 6.019, -5.5], [-4.17, 2.408, -5.5], [-12.511, 0.0, -4.666], [-8.341, 0.0, -4.666], [-10.426, 3.612, -4.666], [-4.17, 0.0, -4.666], [-6.256, 3.612, -4.666], [0.0, 0.0, -4.666], [-2.085, 3.612, -4.666], [-12.511, 0.0, -2.112], [-8.341, 0.0, -2.112], [-10.426, 3.612, -2.112], [-4.17, 0.0, -2.112], [-6.256, 3.612, -2.112], [0.0, 0.0, -2.112], [-2.085, 3.612, -2.112], [-14.596, -1.204, -1.277], [-10.426, -1.204, -1.277], [-12.511, 2.408, -1.277], [-6.256, -1.204, -1.277], [-8.341, 2.408, -1.277], [-2.085, 6.019, -1.277], [-4.17, 2.408, -1.277], [-14.596, -1.204, 1.277], [-10.426, -1.204, 1.277], [-12.511, 2.408, 1.277], [-6.256, -1.204, 1.277], [-8.341, 2.408, 1.277], [-2.085, 6.019, 1.277], [-4.17, 2.408, 1.277], [-12.511, 0.0, 2.112], [-8.341, 0.0, 2.112], [-10.426, 3.612, 2.112], [-4.17, 0.0, 2.112], [-6.256, 3.612, 2.112], [0.0, 0.0, 2.112], [-2.085, 3.612, 2.112], [-12.511, 0.0, 4.666], [-8.341, 0.0, 4.666], [-10.426, 3.612, 4.666], [-4.17, 0.0, 4.666], [-6.256, 3.612, 4.666], [0.0, 0.0, 4.666], [-2.085, 3.612, 4.666], [-14.596, -1.204, 5.5], [-10.426, -1.204, 5.5], [-12.511, 2.408, 5.5], [-6.256, -1.204, 5.5], [-8.341, 2.408, 5.5], [-2.085, 6.019, 5.5], [-4.17, 2.408, 5.5], [-2.05, 6.017, 8.03], [-12.506, 2.369, 8.047], [-4.169, 2.402, 8.051], [-14.588, -1.219, 8.071], [-8.303, 2.391, 8.082], [-6.262, -1.209, 8.083], [-10.419, -1.168, 8.098], [-10.424, 3.605, 8.753], [-4.143, -0.016, 8.807], [-2.085, 3.621, 8.834], [-8.323, 0.003, 8.92], [-6.225, 3.611, 8.875], [-12.538, -0.008, 8.916], [-14.569, 3.59, 8.873], [-10.451, 3.56, 11.298], [-3.96, -0.06, 11.342], [-2.194, 3.642, 11.378], [-14.498, 3.576, 11.412], [-6.259, 3.572, 11.481], [-12.484, -0.044, 11.544], [-8.139, -0.05, 11.58], [-10.335, -1.325, 12.208], [-0.184, 2.369, 12.129], [-4.192, 2.236, 12.324], [-8.432, 2.463, 12.326], [-5.896, -1.208, 12.396], [-1.887, 5.943, 12.502], [-12.44, 2.46, 12.498], [-13.121, 0.098, 13.852], [-5.945, 3.727, 13.86], [-8.592, 0.133, 13.909], [-10.835, 0.136, 14.607], [-3.479, 0.125, 14.601], [-3.605, 3.77, 14.631], [-10.668, 3.741, 14.623], [-1.185, 3.751, 14.65], [-1.172, 0.091, 14.767], [-8.383, 3.678, 14.756], [-14.333, 1.936, 14.748], [-7.128, 1.772, 14.821], [-7.218, -1.589, 14.847], [-14.36, -1.705, 14.864], [-12.059, 2.016, 15.239], [-4.839, 1.863, 15.253], [-4.918, 5.638, 15.251], [-12.048, -1.743, 15.322], [-9.505, -1.566, 15.818], [-9.516, 1.767, 15.833], [-2.452, 5.5, 15.893], [-2.385, 1.95, 15.901], [-13.705, 0.134, 16.359], [-6.392, 3.719, 16.384], [-13.747, 3.715, 16.386], [-6.504, 0.112, 16.426], [-11.146, 0.114, 17.0], [-11.14, 3.725, 16.97], [-3.871, 0.116, 16.98], [-3.852, 3.717, 17.049], [-8.786, 3.716, 17.151], [-1.486, 0.102, 17.179], [-8.786, 0.105, 17.317], [-1.447, 3.739, 17.144], [-12.478, 1.932, 17.582], [-5.181, 5.537, 17.602], [-12.479, -1.703, 17.623], [-5.186, 1.907, 17.604], [-0.197, 5.53, 17.951], [-7.498, -1.72, 17.945], [-0.204, 1.921, 17.93], [-7.502, 1.933, 17.944], [-10.09, 1.934, 18.462], [-2.78, 5.546, 18.468], [-10.084, -1.716, 18.459], [-2.775, 1.895, 18.472], [-13.173, 3.715, 19.055], [-5.88, 0.106, 19.06], [-13.167, 0.12, 19.034], [-5.868, 3.721, 19.045], [-8.485, 3.719, 19.538], [-1.176, 0.11, 19.556], [-8.471, 0.108, 19.639], [-1.182, 3.722, 19.53], [-10.843, 3.719, 19.838], [-3.542, 0.109, 19.83], [-10.837, 0.111, 19.816], [-3.534, 3.719, 19.808], [-14.47, 1.91, 20.285], [-7.164, -1.717, 20.286], [-14.469, -1.69, 20.271], [-7.164, 1.933, 20.284], [-12.131, 1.91, 20.589], [-4.823, 5.521, 20.584], [-12.132, -1.691, 20.576], [-4.822, 1.918, 20.587], [-9.54, 1.93, 21.07], [-2.23, 5.521, 21.052], [-9.539, -1.714, 21.065], [-2.227, 1.92, 21.054], [-13.724, 3.721, 21.677], [-6.428, 0.11, 21.668], [-13.722, 0.107, 21.679], [-6.415, 3.716, 21.685], [-11.138, 3.721, 22.194], [-3.828, 0.106, 22.189], [-11.132, 0.107, 22.181], [-3.821, 3.72, 22.181], [-8.783, 3.717, 22.455], [-1.466, 0.104, 22.43], [-8.783, 0.111, 22.433], [-1.463, 3.724, 22.438], [-12.43, 1.911, 22.944], [-5.13, 5.523, 22.934], [-12.429, -1.695, 22.936], [-5.131, 1.914, 22.935], [-0.172, 5.526, 23.216], [-7.486, -1.698, 23.165], [-0.181, 1.913, 23.199], [-7.488, 1.913, 23.179], [-10.082, 1.909, 23.694], [-2.755, 5.524, 23.665], [-10.062, -1.695, 23.672], [-2.75, 1.911, 23.643], [-13.213, 3.727, 24.3], [-5.937, 0.104, 24.281], [-13.215, 0.099, 24.304], [-5.94, 3.72, 24.287], [-8.499, 3.715, 24.804], [-1.187, 0.097, 24.788], [-8.498, 0.112, 24.787], [-1.189, 3.728, 24.792], [-10.83, 3.735, 25.074], [-3.531, 0.109, 25.016], [-10.83, 0.089, 25.079], [-3.534, 3.713, 25.012], [-14.536, 1.913, 25.625], [-7.236, -1.695, 25.541], [-14.537, -1.7, 25.58], [-7.245, 1.91, 25.563]]}, "structure_relaxed_in_r2scan": {"lattice_angstrom": [[0.0, 7.223, 0.0], [-14.596, -3.612, 0.0], [6.067, -0.537, 43.012]], "species": ["Ni", "Ni", "Ni", "Ni", "Ni", "Ni", "Ni", "Ni", "Ni", "Ni", "Ni", "Ni", "Ni", "Ni", "Ni", "Ni", "Ge", "Ni", "Ge", "Ge", "Ge", "Ge", "Ge", "Ge", "Ge", "Ni", "Ni", "Ni", "Ni", "Ni", "Ni", "Ni", "S", "S", "S", "S", "S", "S", "S", "Cd", "Cd", "Cd", "Cd", "Cd", "Cd", "Cd", "S", "S", "S", "S", "S", "S", "S", "Cd", "Cd", "Cd", "Cd", "Cd", "Cd", "Cd", "S", "S", "S", "S", "S", "S", "S", "Cd", "Cd", "Cd", "Cd", "Cd", "Cd", "Cd", "S", "S", "S", "S", "S", "S", "S", "Cd", "Cd", "Cd", "Cd", "Cd", "Cd", "Cd", "S", "S", "S", "S", "S", "S", "S", "Cd", "Cd", "Cd", "Cd", "Cd", "Cd", "Cd", "S", "S", "S", "S", "S", "S", "S", "Cd", "Cd", "Cd", "Cd", "Cd", "Cd", "Cd", "S", "S", "S", "S", "S", "S", "S", "Cd", "Cd", "Cd", "Cd", "Cd", "Cd", "Cd", "S", "S", "S", "S", "S", "S", "S", "Cd", "Cd", "Cd", "Cd", "Cd", "Cd", "Cd", "Ni", "Ni", "Ni", "Ge", "Ge", "Ge", "Ge", "Ni", "Ni", "Ni", "Ge", "Ge", "Ge", "Ge", "Ni", "Ni", "Ni", "Ni", "Ni", "Ni", "Ni", "Ni", "Ni", "Ni", "Ni", "Ni", "Ni", "Ni", "Ni", "Ni", "Ge", "Ge", "Ge", "Ge", "Ge", "Ge", "Ge", "Ge", "Ni", "Ni", "Ni", "Ni", "Ni", "Ni", "Ni", "Ni", "Ni", "Ni", "Ni", "Ni", "Ni", "Ni", "Ni", "Ni", "Ge", "Ge", "Ge", "Ge", "Ge", "Ge", "Ge", "Ge", "Ni", "Ni", "Ni", "Ni", "Ni", "Ni", "Ni", "Ni", "Ni", "Ni", "Ni", "Ni", "Ni", "Ni", "Ni", "Ni", "Ge", "Ge", "Ge", "Ge", "Ge", "Ge", "Ge", "Ge", "Ni", "Ni", "Ni", "Ni", "Ni", "Ni", "Ni", "Ni", "Ni", "Ni", "Ni", "Ni", "Ni", "Ni", "Ni", "Ni", "Ge", "Ge", "Ge", "Ge", "Ge", "Ge", "Ge", "Ge"], "cartesian_positions_angstrom": [[-10.902, -1.16, -17.356], [-10.944, 2.447, -17.341], [-3.594, 6.064, -17.316], [-3.629, 2.45, -17.282], [-8.355, 2.451, -16.771], [-0.96, 2.456, -16.703], [-1.033, 6.055, -16.689], [-8.283, -1.164, -16.666], [-5.15, 0.599, -16.126], [-5.148, 4.305, -16.125], [-12.605, -2.96, -16.133], [-12.61, 0.646, -16.121], [-10.027, 4.253, -15.725], [-10.022, 0.638, -15.727], [-2.671, 0.729, -15.628], [-2.664, 4.174, -15.624], [-0.323, 0.589, -15.104], [-6.358, 2.455, -15.101], [-0.326, 4.324, -15.062], [-7.708, 0.598, -15.056], [-7.722, 4.3, -15.038], [-3.933, 6.057, -14.93], [-11.364, -1.164, -14.969], [-11.21, 2.442, -14.918], [-3.996, 2.451, -14.74], [-6.285, -1.164, -14.534], [-13.624, -1.155, -14.531], [-13.471, 2.462, -14.486], [-1.687, 6.075, -14.267], [-8.904, 2.441, -14.292], [-9.148, -1.162, -14.263], [-1.494, 2.452, -14.187], [-0.021, 2.39, -12.426], [-6.212, -1.154, -12.294], [-12.684, 2.468, -12.329], [-4.216, 2.455, -12.262], [-10.22, -1.196, -12.261], [-8.455, 2.429, -12.132], [-2.047, 6.098, -12.097], [-12.423, 0.035, -11.67], [-10.566, 3.631, -11.445], [-6.339, 3.67, -11.472], [-2.094, 3.666, -11.465], [-4.175, 0.048, -11.399], [-8.224, 0.048, -11.301], [-0.014, 0.091, -11.262], [-12.508, -0.009, -9.04], [-6.259, 3.622, -8.897], [-10.466, 3.617, -8.876], [-2.075, 3.605, -8.899], [-4.179, 0.017, -8.848], [-8.343, 0.01, -8.776], [0.011, 7.248, -8.752], [-10.472, -1.198, -8.064], [-8.355, 2.452, -8.059], [-12.501, 2.347, -8.057], [-2.101, 6.012, -8.058], [-4.174, 2.43, -8.053], [-14.56, -1.146, -8.047], [-6.248, -1.212, -8.041], [-14.596, -1.204, -5.5], [-10.426, -1.204, -5.5], [-12.511, 2.408, -5.5], [-6.256, -1.204, -5.5], [-8.341, 2.408, -5.5], [-2.085, 6.019, -5.5], [-4.17, 2.408, -5.5], [-12.511, 0.0, -4.666], [-8.341, 0.0, -4.666], [-10.426, 3.612, -4.666], [-4.17, 0.0, -4.666], [-6.256, 3.612, -4.666], [0.0, 0.0, -4.666], [-2.085, 3.612, -4.666], [-12.511, 0.0, -2.112], [-8.341, 0.0, -2.112], [-10.426, 3.612, -2.112], [-4.17, 0.0, -2.112], [-6.256, 3.612, -2.112], [0.0, 0.0, -2.112], [-2.085, 3.612, -2.112], [-14.596, -1.204, -1.277], [-10.426, -1.204, -1.277], [-12.511, 2.408, -1.277], [-6.256, -1.204, -1.277], [-8.341, 2.408, -1.277], [-2.085, 6.019, -1.277], [-4.17, 2.408, -1.277], [-14.596, -1.204, 1.277], [-10.426, -1.204, 1.277], [-12.511, 2.408, 1.277], [-6.256, -1.204, 1.277], [-8.341, 2.408, 1.277], [-2.085, 6.019, 1.277], [-4.17, 2.408, 1.277], [-12.511, 0.0, 2.112], [-8.341, 0.0, 2.112], [-10.426, 3.612, 2.112], [-4.17, 0.0, 2.112], [-6.256, 3.612, 2.112], [0.0, 0.0, 2.112], [-2.085, 3.612, 2.112], [-12.511, 0.0, 4.666], [-8.341, 0.0, 4.666], [-10.426, 3.612, 4.666], [-4.17, 0.0, 4.666], [-6.256, 3.612, 4.666], [0.0, 0.0, 4.666], [-2.085, 3.612, 4.666], [-14.596, -1.204, 5.5], [-10.426, -1.204, 5.5], [-12.511, 2.408, 5.5], [-6.256, -1.204, 5.5], [-8.341, 2.408, 5.5], [-2.085, 6.019, 5.5], [-4.17, 2.408, 5.5], [-2.048, 6.012, 8.015], [-12.5, 2.376, 8.025], [-4.172, 2.404, 8.028], [-14.598, -1.218, 8.05], [-8.309, 2.379, 8.066], [-6.276, -1.199, 8.068], [-10.415, -1.167, 8.086], [-10.42, 3.606, 8.776], [-4.145, -0.016, 8.804], [-2.091, 3.616, 8.852], [-8.331, 0.001, 8.985], [-6.231, 3.615, 8.873], [-12.548, -0.006, 8.92], [-14.568, 3.592, 8.882], [-10.425, 3.568, 11.308], [-3.902, -0.072, 11.311], [-2.213, 3.62, 11.375], [-14.454, 3.577, 11.395], [-6.247, 3.552, 11.439], [-12.502, -0.035, 11.499], [-8.1, -0.064, 11.639], [-10.36, -1.285, 12.198], [-0.198, 2.36, 12.186], [-4.217, 2.199, 12.355], [-8.398, 2.474, 12.354], [-5.802, -1.252, 12.413], [-1.818, 5.914, 12.519], [-12.412, 2.442, 12.529], [-13.088, 0.096, 13.855], [-5.911, 3.718, 13.843], [-8.588, 0.135, 13.932], [-10.829, 0.133, 14.639], [-3.483, 0.13, 14.608], [-3.599, 3.775, 14.648], [-10.705, 3.763, 14.644], [-1.177, 3.758, 14.667], [-1.168, 0.08, 14.768], [-8.412, 3.68, 14.756], [-14.326, 1.93, 14.769], [-7.117, 1.801, 14.844], [-7.214, -1.61, 14.829], [-14.358, -1.707, 14.88], [-12.054, 2.006, 15.259], [-4.829, 1.874, 15.262], [-4.913, 5.632, 15.239], [-12.05, -1.722, 15.35], [-9.478, -1.576, 15.854], [-9.496, 1.777, 15.868], [-2.438, 5.507, 15.908], [-2.347, 1.947, 15.909], [-13.743, 0.132, 16.374], [-6.451, 3.726, 16.383], [-13.783, 3.708, 16.407], [-6.577, 0.097, 16.413], [-11.154, 0.11, 17.027], [-11.145, 3.727, 16.998], [-3.893, 0.12, 16.975], [-3.882, 3.713, 17.042], [-8.796, 3.716, 17.173], [-1.519, 0.1, 17.193], [-8.809, 0.106, 17.351], [-1.477, 3.744, 17.153], [-12.503, 1.93, 17.568], [-5.212, 5.542, 17.572], [-12.502, -1.704, 17.622], [-5.22, 1.902, 17.586], [-0.228, 5.53, 17.934], [-7.518, -1.716, 17.954], [-0.236, 1.922, 17.898], [-7.524, 1.93, 17.945], [-10.131, 1.928, 18.493], [-2.839, 5.543, 18.494], [-10.116, -1.714, 18.491], [-2.826, 1.897, 18.491], [-13.137, 3.714, 19.048], [-5.83, 0.109, 19.056], [-13.118, 0.125, 19.025], [-5.828, 3.726, 19.023], [-8.478, 3.718, 19.557], [-1.17, 0.108, 19.552], [-8.457, 0.109, 19.664], [-1.174, 3.723, 19.527], [-10.824, 3.721, 19.867], [-3.522, 0.112, 19.858], [-10.815, 0.109, 19.854], [-3.515, 3.719, 19.835], [-14.456, 1.912, 20.252], [-7.143, -1.715, 20.265], [-14.455, -1.69, 20.226], [-7.146, 1.933, 20.259], [-12.12, 1.911, 20.573], [-4.808, 5.52, 20.572], [-12.122, -1.693, 20.56], [-4.812, 1.924, 20.569], [-9.508, 1.933, 21.1], [-2.192, 5.524, 21.085], [-9.498, -1.713, 21.102], [-2.187, 1.922, 21.081], [-13.773, 3.728, 21.649], [-6.472, 0.115, 21.651], [-13.766, 0.104, 21.648], [-6.469, 3.717, 21.662], [-11.169, 3.723, 22.204], [-3.86, 0.112, 22.196], [-11.156, 0.108, 22.193], [-3.852, 3.72, 22.188], [-8.817, 3.716, 22.49], [-1.498, 0.109, 22.463], [-8.81, 0.115, 22.463], [-1.496, 3.722, 22.467], [-12.451, 1.91, 22.922], [-5.154, 5.524, 22.911], [-12.448, -1.692, 22.915], [-5.154, 1.918, 22.916], [-0.188, 5.526, 23.174], [-7.503, -1.696, 23.146], [-0.189, 1.916, 23.185], [-7.5, 1.917, 23.163], [-10.129, 1.911, 23.712], [-2.808, 5.524, 23.68], [-10.101, -1.696, 23.697], [-2.79, 1.912, 23.659], [-13.189, 3.73, 24.269], [-5.916, 0.106, 24.256], [-13.191, 0.101, 24.277], [-5.914, 3.725, 24.266], [-8.474, 3.711, 24.808], [-1.154, 0.099, 24.788], [-8.479, 0.118, 24.788], [-1.158, 3.727, 24.79], [-10.803, 3.74, 25.095], [-3.494, 0.115, 25.041], [-10.805, 0.088, 25.098], [-3.498, 3.71, 25.041], [-14.511, 1.912, 25.575], [-7.213, -1.69, 25.522], [-14.517, -1.696, 25.572], [-7.228, 1.91, 25.552]]}}, {"contact_face": "(001)", "contact_strains_percent": [2.2, -4.6], "area_angstrom2": 75.3, "formula": "Cd35Ge36Ni75S39", "electron_barrier_eV": 0.42, "hole_barrier_eV": 1.75, "interface_energy_J_per_m2": 1.12, "rough_electron_barrier_at_the_opposite_face_eV": 0.37, "k_mesh": [4, 4, 1], "largest_force_eV_per_angstrom": 0.052, "relaxation_settled": true, "thickest_mixed_layer_angstrom": 0.0, "contact_atoms": 111, "contact_atoms_over_3.6_angstrom_from_the_semiconductors": 83, "structure_from_the_learned_potential": {"lattice_angstrom": [[0.0, 7.223, 0.0], [-10.426, -3.612, 0.0], [4.715, 5.581, 42.17]], "species": ["Ge", "Ge", "Ge", "Ge", "Ni", "Ni", "Ni", "Ni", "Ni", "Ni", "Ni", "Ni", "Ge", "Ge", "Ge", "Ge", "Ni", "Ni", "Ni", "Ni", "Ni", "Ni", "Ni", "S", "S", "S", "S", "S", "Cd", "Cd", "Cd", "Cd", "Cd", "S", "S", "S", "S", "S", "Cd", "Cd", "Cd", "Cd", "Cd", "S", "S", "S", "S", "S", "Cd", "Cd", "Cd", "Cd", "Cd", "S", "S", "S", "S", "S", "Cd", "Cd", "Cd", "Cd", "Cd", "S", "S", "S", "S", "S", "Cd", "Cd", "Cd", "Cd", "Cd", "S", "S", "S", "S", "S", "Cd", "Cd", "Cd", "Cd", "Cd", "S", "S", "S", "S", "S", "Cd", "Cd", "Cd", "Cd", "Cd", "S", "S", "S", "S", "Ni", "Ni", "Ni", "Ni", "Ge", "Ge", "Ge", "Ge", "Ni", "Ni", "Ni", "Ni", "Ni", "Ni", "Ni", "Ni", "Ge", "Ge", "Ge", "Ge", "Ni", "Ni", "Ni", "Ni", "Ni", "Ni", "Ni", "Ni", "Ge", "Ge", "Ge", "Ge", "Ni", "Ni", "Ni", "Ni", "Ni", "Ni", "Ni", "Ni", "Ge", "Ge", "Ge", "Ge", "Ni", "Ni", "Ni", "Ni", "Ni", "Ni", "Ni", "Ni", "Ge", "Ge", "Ge", "Ge", "Ni", "Ni", "Ni", "Ni", "Ni", "Ni", "Ni", "Ni", "Ge", "Ge", "Ge", "Ge", "Ni", "Ni", "Ni", "Ni", "Ni", "Ni", "Ni", "Ni", "Ge", "Ge", "Ge", "Ge", "Ni", "Ni", "Ni", "Ni", "Ni", "Ni", "Ni", "Ni"], "cartesian_positions_angstrom": [[-3.434, -1.125, -16.795], [-3.496, 2.487, -16.789], [-8.728, 2.487, -16.791], [-8.792, -1.123, -16.774], [-6.443, -1.121, -16.512], [-1.079, 6.094, -16.505], [-6.353, 2.484, -16.482], [-1.116, 2.492, -16.42], [-2.8, 0.709, -15.508], [-8.092, 4.318, -15.514], [-8.093, 0.657, -15.511], [-2.808, 4.263, -15.502], [-5.721, 4.312, -15.089], [-0.47, 0.676, -15.062], [-5.746, 0.66, -15.064], [-0.474, 4.294, -15.044], [-4.292, -1.118, -14.628], [-4.439, 2.475, -14.564], [-9.531, 2.485, -14.488], [-9.563, -1.127, -14.456], [-1.79, 6.097, -14.188], [-7.054, 2.504, -14.129], [-6.912, -1.136, -14.103], [-8.439, 2.403, -12.43], [-4.133, 2.451, -12.366], [-10.343, -1.162, -12.33], [-2.165, 6.065, -12.084], [-6.318, -1.165, -12.021], [-2.04, 3.593, -11.49], [-6.249, 3.584, -11.466], [-0.048, 0.105, -11.434], [-4.232, 0.127, -11.37], [-8.405, 0.08, -11.328], [-2.087, 3.599, -8.926], [-6.262, 3.594, -8.921], [-10.417, 3.614, -8.898], [-4.171, 0.013, -8.834], [-8.362, 0.022, -8.813], [-2.076, 6.004, -8.06], [-6.263, -1.218, -8.059], [-4.17, 2.427, -8.038], [-0.028, 2.404, -8.037], [-8.338, 2.435, -8.029], [-10.426, -1.204, -5.5], [-6.256, -1.204, -5.5], [-8.341, 2.408, -5.5], [-2.085, 6.019, -5.5], [-4.17, 2.408, -5.5], [-8.341, 0.0, -4.666], [-4.17, 0.0, -4.666], [-6.256, 3.612, -4.666], [0.0, 0.0, -4.666], [-2.085, 3.612, -4.666], [-8.341, 0.0, -2.112], [-4.17, 0.0, -2.112], [-6.256, 3.612, -2.112], [0.0, 0.0, -2.112], [-2.085, 3.612, -2.112], [-10.426, -1.204, -1.277], [-6.256, -1.204, -1.277], [-8.341, 2.408, -1.277], [-2.085, 6.019, -1.277], [-4.17, 2.408, -1.277], [-10.426, -1.204, 1.277], [-6.256, -1.204, 1.277], [-8.341, 2.408, 1.277], [-2.085, 6.019, 1.277], [-4.17, 2.408, 1.277], [-8.341, 0.0, 2.112], [-4.17, 0.0, 2.112], [-6.256, 3.612, 2.112], [0.0, 0.0, 2.112], [-2.085, 3.612, 2.112], [-8.341, 0.0, 4.666], [-4.17, 0.0, 4.666], [-6.256, 3.612, 4.666], [0.0, 0.0, 4.666], [-2.085, 3.612, 4.666], [-10.426, -1.204, 5.5], [-6.256, -1.204, 5.5], [-8.341, 2.408, 5.5], [-2.085, 6.019, 5.5], [-4.17, 2.408, 5.5], [-8.199, 2.442, 8.023], [-4.241, 2.448, 8.001], [-0.079, 2.457, 8.063], [-6.266, -1.335, 8.133], [-2.006, 6.001, 8.089], [-6.208, 3.512, 9.36], [-8.322, -0.003, 8.665], [-4.186, 0.0, 8.594], [-2.174, 3.566, 8.98], [-10.324, -3.603, 8.763], [-3.825, 4.528, 10.947], [-9.046, 4.414, 10.995], [-3.64, 0.818, 11.047], [-9.144, 0.912, 11.034], [-3.067, 2.715, 11.927], [-8.433, -0.939, 11.954], [-8.358, 2.653, 12.056], [-3.095, 6.244, 12.07], [-0.884, 6.256, 12.418], [-0.87, 2.659, 12.399], [-6.064, 2.68, 12.089], [-6.16, -0.959, 12.293], [-4.766, 0.859, 12.924], [-9.937, 0.839, 13.11], [-9.95, -2.766, 13.032], [-4.72, 4.469, 13.002], [-7.316, 0.858, 13.523], [-7.315, 4.461, 13.538], [-2.089, 4.454, 13.692], [-2.11, 0.86, 13.684], [-3.539, 2.659, 14.307], [-8.661, -0.958, 14.361], [-8.666, 2.657, 14.397], [-3.526, 6.267, 14.382], [-0.603, 6.27, 14.761], [-0.601, 2.646, 14.752], [-5.901, 2.654, 14.556], [-5.897, -0.954, 14.665], [-9.427, -2.754, 15.671], [-4.258, 0.868, 15.615], [-9.428, 0.841, 15.681], [-4.256, 4.445, 15.63], [-1.359, 0.85, 16.034], [-6.606, 0.866, 15.949], [-1.356, 4.456, 16.036], [-6.602, 4.443, 15.952], [-7.945, -0.958, 16.753], [-2.766, 2.654, 16.735], [-7.966, 2.655, 16.765], [-2.763, 6.266, 16.743], [-0.136, 2.654, 17.334], [-5.371, 2.652, 17.214], [-0.14, 6.266, 17.336], [-5.355, -0.954, 17.242], [-9.174, 4.46, 18.044], [-3.997, 0.854, 18.004], [-9.173, 0.846, 18.048], [-4.0, 4.453, 18.011], [-1.653, 0.849, 18.38], [-6.814, 0.85, 18.335], [-1.656, 4.458, 18.381], [-6.814, 4.458, 18.334], [-8.452, -0.959, 19.348], [-3.271, 2.653, 19.343], [-8.455, 2.655, 19.351], [-3.278, 6.266, 19.336], [-0.916, 2.654, 19.68], [-6.099, 2.654, 19.637], [-0.922, 6.264, 19.681], [-6.098, -0.959, 19.638], [-9.95, -2.765, 20.42], [-4.74, 0.85, 20.407], [-9.949, 0.847, 20.42], [-4.738, 4.457, 20.412], [-2.134, 0.846, 20.969], [-7.345, 0.846, 20.932], [-2.138, 4.459, 20.974], [-7.341, 4.46, 20.934], [-8.711, -0.963, 21.71], [-3.516, 2.649, 21.708], [-8.709, 2.656, 21.711], [-3.516, 6.267, 21.704], [-0.638, 2.651, 22.03], [-5.872, 2.656, 22.002], [-0.635, 6.264, 22.03], [-5.871, -0.965, 22.001], [-9.448, -2.765, 23.021], [-4.248, 0.846, 23.004], [-9.428, 0.847, 23.017], [-4.224, 4.459, 23.011], [-1.364, 0.845, 23.347], [-6.604, 0.845, 23.308], [-1.368, 4.458, 23.338], [-6.576, 4.458, 23.34], [-7.957, -0.982, 24.077], [-2.762, 2.639, 24.066], [-7.955, 2.673, 24.076], [-2.762, 6.275, 24.064], [-0.156, 2.678, 24.626], [-5.372, 2.65, 24.574], [-0.153, 6.236, 24.628], [-5.372, -0.957, 24.575]]}, "structure_relaxed_in_r2scan": {"lattice_angstrom": [[0.0, 7.223, 0.0], [-10.426, -3.612, 0.0], [4.763, 5.581, 42.171]], "species": ["Ge", "Ge", "Ge", "Ge", "Ni", "Ni", "Ni", "Ni", "Ni", "Ni", "Ni", "Ni", "Ge", "Ge", "Ge", "Ge", "Ni", "Ni", "Ni", "Ni", "Ni", "Ni", "Ni", "S", "S", "S", "S", "S", "Cd", "Cd", "Cd", "Cd", "Cd", "S", "S", "S", "S", "S", "Cd", "Cd", "Cd", "Cd", "Cd", "S", "S", "S", "S", "S", "Cd", "Cd", "Cd", "Cd", "Cd", "S", "S", "S", "S", "S", "Cd", "Cd", "Cd", "Cd", "Cd", "S", "S", "S", "S", "S", "Cd", "Cd", "Cd", "Cd", "Cd", "S", "S", "S", "S", "S", "Cd", "Cd", "Cd", "Cd", "Cd", "S", "S", "S", "S", "S", "Cd", "Cd", "Cd", "Cd", "Cd", "S", "S", "S", "S", "Ni", "Ni", "Ni", "Ni", "Ge", "Ge", "Ge", "Ge", "Ni", "Ni", "Ni", "Ni", "Ni", "Ni", "Ni", "Ni", "Ge", "Ge", "Ge", "Ge", "Ni", "Ni", "Ni", "Ni", "Ni", "Ni", "Ni", "Ni", "Ge", "Ge", "Ge", "Ge", "Ni", "Ni", "Ni", "Ni", "Ni", "Ni", "Ni", "Ni", "Ge", "Ge", "Ge", "Ge", "Ni", "Ni", "Ni", "Ni", "Ni", "Ni", "Ni", "Ni", "Ge", "Ge", "Ge", "Ge", "Ni", "Ni", "Ni", "Ni", "Ni", "Ni", "Ni", "Ni", "Ge", "Ge", "Ge", "Ge", "Ni", "Ni", "Ni", "Ni", "Ni", "Ni", "Ni", "Ni", "Ge", "Ge", "Ge", "Ge", "Ni", "Ni", "Ni", "Ni", "Ni", "Ni", "Ni", "Ni"], "cartesian_positions_angstrom": [[-3.458, -1.128, -16.837], [-3.492, 2.483, -16.805], [-8.717, 2.482, -16.811], [-8.784, -1.127, -16.809], [-6.442, -1.124, -16.517], [-1.118, 6.085, -16.497], [-6.358, 2.474, -16.483], [-1.125, 2.483, -16.422], [-2.806, 0.689, -15.533], [-8.1, 4.323, -15.515], [-8.099, 0.642, -15.51], [-2.815, 4.272, -15.531], [-5.73, 4.31, -15.1], [-0.484, 0.67, -15.072], [-5.759, 0.648, -15.059], [-0.491, 4.281, -15.046], [-4.293, -1.125, -14.676], [-4.443, 2.467, -14.575], [-9.53, 2.475, -14.52], [-9.571, -1.138, -14.459], [-1.812, 6.09, -14.167], [-7.056, 2.51, -14.114], [-6.908, -1.146, -14.07], [-8.456, 2.405, -12.457], [-4.127, 2.447, -12.374], [-10.327, -1.157, -12.338], [-2.107, 6.074, -12.045], [-6.28, -1.166, -12.009], [-2.036, 3.596, -11.511], [-6.249, 3.563, -11.498], [-0.002, 0.119, -11.399], [-4.188, 0.122, -11.381], [-8.382, 0.089, -11.349], [-2.087, 3.597, -8.927], [-6.259, 3.594, -8.93], [-10.41, 3.62, -8.863], [-4.172, 0.013, -8.828], [-8.356, 0.021, -8.818], [-2.079, 6.0, -8.068], [-6.26, -1.221, -8.067], [-4.17, 2.426, -8.045], [-0.025, 2.416, -8.04], [-8.326, 2.431, -8.031], [-10.426, -1.204, -5.5], [-6.256, -1.204, -5.5], [-8.341, 2.408, -5.5], [-2.085, 6.019, -5.5], [-4.17, 2.408, -5.5], [-8.341, 0.0, -4.666], [-4.17, 0.0, -4.666], [-6.256, 3.612, -4.666], [0.0, 0.0, -4.666], [-2.085, 3.612, -4.666], [-8.341, 0.0, -2.112], [-4.17, 0.0, -2.112], [-6.256, 3.612, -2.112], [0.0, 0.0, -2.112], [-2.085, 3.612, -2.112], [-10.426, -1.204, -1.277], [-6.256, -1.204, -1.277], [-8.341, 2.408, -1.277], [-2.085, 6.019, -1.277], [-4.17, 2.408, -1.277], [-10.426, -1.204, 1.277], [-6.256, -1.204, 1.277], [-8.341, 2.408, 1.277], [-2.085, 6.019, 1.277], [-4.17, 2.408, 1.277], [-8.341, 0.0, 2.112], [-4.17, 0.0, 2.112], [-6.256, 3.612, 2.112], [0.0, 0.0, 2.112], [-2.085, 3.612, 2.112], [-8.341, 0.0, 4.666], [-4.17, 0.0, 4.666], [-6.256, 3.612, 4.666], [0.0, 0.0, 4.666], [-2.085, 3.612, 4.666], [-10.426, -1.204, 5.5], [-6.256, -1.204, 5.5], [-8.341, 2.408, 5.5], [-2.085, 6.019, 5.5], [-4.17, 2.408, 5.5], [-8.198, 2.445, 8.021], [-4.198, 2.428, 7.987], [-0.076, 2.455, 8.054], [-6.264, -1.329, 8.112], [-2.0, 5.996, 8.078], [-6.159, 3.503, 9.313], [-8.325, -0.007, 8.683], [-4.178, -0.02, 8.635], [-2.164, 3.573, 9.014], [-10.326, -3.606, 8.783], [-3.857, 4.533, 10.944], [-9.102, 4.4, 11.015], [-3.649, 0.829, 11.06], [-9.15, 0.909, 11.041], [-3.062, 2.726, 11.94], [-8.424, -0.95, 11.951], [-8.374, 2.65, 12.088], [-3.091, 6.249, 12.088], [-0.904, 6.261, 12.458], [-0.892, 2.658, 12.44], [-6.082, 2.688, 12.038], [-6.17, -0.96, 12.319], [-4.786, 0.853, 12.923], [-9.967, 0.836, 13.086], [-9.976, -2.758, 13.036], [-4.727, 4.48, 12.998], [-7.332, 0.847, 13.53], [-7.317, 4.464, 13.55], [-2.097, 4.454, 13.727], [-2.124, 0.865, 13.724], [-3.576, 2.663, 14.302], [-8.669, -0.959, 14.354], [-8.662, 2.656, 14.4], [-3.553, 6.268, 14.383], [-0.599, 6.269, 14.787], [-0.603, 2.65, 14.783], [-5.937, 2.649, 14.555], [-5.924, -0.95, 14.698], [-9.405, -2.753, 15.671], [-4.25, 0.871, 15.617], [-9.399, 0.837, 15.677], [-4.254, 4.446, 15.632], [-1.324, 0.846, 16.061], [-6.58, 0.872, 15.979], [-1.317, 4.459, 16.064], [-6.579, 4.433, 15.975], [-7.909, -0.962, 16.714], [-2.723, 2.652, 16.672], [-7.933, 2.652, 16.735], [-2.722, 6.262, 16.697], [-0.103, 2.651, 17.384], [-5.331, 2.648, 17.27], [-0.108, 6.261, 17.386], [-5.315, -0.955, 17.293], [-9.138, 4.459, 18.029], [-3.958, 0.854, 17.988], [-9.138, 0.844, 18.03], [-3.963, 4.449, 17.994], [-1.633, 0.848, 18.394], [-6.793, 0.845, 18.361], [-1.635, 4.452, 18.396], [-6.789, 4.458, 18.353], [-8.475, -0.962, 19.334], [-3.3, 2.648, 19.325], [-8.479, 2.65, 19.337], [-3.309, 6.262, 19.315], [-0.962, 2.648, 19.701], [-6.142, 2.652, 19.666], [-0.968, 6.262, 19.698], [-6.139, -0.964, 19.668], [-9.992, -2.769, 20.367], [-4.78, 0.846, 20.368], [-9.997, 0.844, 20.363], [-4.774, 4.452, 20.366], [-2.174, 0.845, 21.008], [-7.382, 0.845, 20.987], [-2.18, 4.459, 21.006], [-7.382, 4.458, 20.985], [-8.757, -0.964, 21.683], [-3.553, 2.648, 21.687], [-8.754, 2.653, 21.684], [-3.556, 6.265, 21.681], [-0.668, 2.652, 22.033], [-5.894, 2.658, 22.018], [-0.663, 6.26, 22.031], [-5.896, -0.97, 22.018], [-9.423, -2.768, 23.0], [-4.224, 0.844, 22.987], [-9.419, 0.844, 22.987], [-4.211, 4.457, 22.988], [-1.333, 0.843, 23.352], [-6.557, 0.844, 23.327], [-1.344, 4.457, 23.348], [-6.551, 4.455, 23.365], [-7.935, -0.97, 24.024], [-2.735, 2.638, 24.026], [-7.936, 2.658, 24.025], [-2.735, 6.274, 24.024], [-0.121, 2.658, 24.634], [-5.333, 2.64, 24.618], [-0.121, 6.247, 24.635], [-5.334, -0.962, 24.618]]}}, {"contact_face": "(001)", "contact_strains_percent": [-4.6, -4.6], "area_angstrom2": 105.4, "formula": "Cd49Ge59Ni117S56", "electron_barrier_eV": 0.0, "hole_barrier_eV": 2.16, "interface_energy_J_per_m2": 1.02, "rough_electron_barrier_at_the_opposite_face_eV": 0.39, "depth_of_the_deepest_atom_whose_bonding_differs_from_the_bulks_angstrom": 3.6, "k_mesh": [4, 2, 1], "largest_force_eV_per_angstrom": 0.058, "relaxation_settled": true, "thickest_mixed_layer_angstrom": 0.4, "contact_atoms": 176, "contact_atoms_over_3.6_angstrom_from_the_semiconductors": 140, "structure_from_the_learned_potential": {"lattice_angstrom": [[0.0, 7.223, 0.0], [-14.596, -3.612, 0.0], [6.521, 4.943, 44.795]], "species": ["Ge", "Ge", "Ge", "Ge", "Ge", "Ge", "Ni", "Ni", "Ni", "Ni", "Ni", "Ni", "Ni", "Ni", "Ni", "Ni", "Ni", "Ni", "Ge", "Ge", "Ge", "Ge", "Ge", "Ge", "Ni", "Ni", "Ni", "Ni", "Ni", "Ni", "Ni", "Ni", "Ni", "S", "S", "S", "S", "S", "S", "S", "Cd", "Cd", "Cd", "Cd", "Cd", "Cd", "Cd", "S", "S", "S", "S", "S", "S", "S", "Cd", "Cd", "Cd", "Cd", "Cd", "Cd", "Cd", "S", "S", "S", "S", "S", "S", "S", "Cd", "Cd", "Cd", "Cd", "Cd", "Cd", "Cd", "S", "S", "S", "S", "S", "S", "S", "Cd", "Cd", "Cd", "Cd", "Cd", "Cd", "Cd", "S", "S", "S", "S", "S", "S", "S", "Cd", "Cd", "Cd", "Cd", "Cd", "Cd", "Cd", "S", "S", "S", "S", "S", "S", "S", "Cd", "Cd", "Cd", "Cd", "Cd", "Cd", "Cd", "S", "S", "S", "S", "S", "S", "S", "Cd", "Cd", "Cd", "Cd", "Cd", "Cd", "Cd", "S", "S", "S", "S", "S", "S", "Ni", "Ni", "Ni", "Ni", "Ni", "Ni", "Ge", "Ge", "S", "Ge", "Ge", "Ge", "Ni", "Ni", "Ni", "Ni", "Ni", "Ni", "Ge", "Ge", "Ge", "Ge", "Ge", "Ge", "Ni", "Ni", "Ni", "Ni", "Ni", "Ni", "Ni", "Ni", "Ni", "Ni", "Ni", "Ni", "Ge", "Ge", "Ge", "Ge", "Ge", "Ge", "Ni", "Ni", "Ni", "Ni", "Ni", "Ni", "Ni", "Ni", "Ni", "Ni", "Ni", "Ni", "Ge", "Ge", "Ge", "Ge", "Ge", "Ge", "Ni", "Ni", "Ni", "Ni", "Ni", "Ni", "Ni", "Ni", "Ni", "Ni", "Ni", "Ni", "Ge", "Ge", "Ge", "Ge", "Ge", "Ge", "Ni", "Ni", "Ni", "Ni", "Ni", "Ni", "Ni", "Ni", "Ni", "Ni", "Ni", "Ni", "Ge", "Ge", "Ge", "Ge", "Ge", "Ge", "Ni", "Ni", "Ni", "Ni", "Ni", "Ni", "Ni", "Ni", "Ni", "Ni", "Ni", "Ni", "Ge", "Ge", "Ge", "Ge", "Ge", "Ge", "Ni", "Ni", "Ni", "Ni", "Ni", "Ni", "Ni", "Ni", "Ni", "Ni", "Ni", "Ni", "Ge", "Ge", "Ge", "Ge", "Ge", "Ge", "Ni", "Ni", "Ni", "Ni", "Ni", "Ni", "Ni", "Ni", "Ni", "Ni", "Ni", "Ni"], "cartesian_positions_angstrom": [[-2.427, 2.512, -16.942], [-2.474, 6.125, -16.886], [-7.295, 2.516, -16.816], [-7.301, -1.095, -16.819], [-12.214, 2.516, -16.834], [-12.156, -1.092, -16.814], [-14.502, -1.095, -16.57], [-9.662, 2.507, -16.525], [-4.754, 2.513, -16.546], [-14.565, 2.513, -16.486], [-9.637, -1.079, -16.445], [-4.782, -1.103, -16.445], [-3.087, 4.26, -15.627], [-3.094, 0.76, -15.627], [-7.99, 4.322, -15.542], [-7.991, 0.712, -15.536], [-12.938, 0.688, -15.549], [-12.938, -2.877, -15.548], [-10.31, 4.329, -15.11], [-5.379, 4.282, -15.064], [-10.29, 0.715, -15.049], [-5.398, 0.733, -15.073], [-0.697, 0.78, -15.086], [-0.688, 4.244, -15.075], [-6.584, -1.112, -14.47], [-1.884, 6.12, -14.491], [-11.532, -1.09, -14.4], [-11.6, 2.519, -14.421], [-6.733, 2.512, -14.32], [-9.111, 2.545, -14.149], [-4.17, 2.5, -14.162], [-14.084, -1.102, -14.137], [-13.977, 2.512, -14.114], [-12.598, 2.404, -12.376], [-10.59, -1.161, -12.332], [-8.055, 2.379, -12.297], [-6.338, -1.152, -12.281], [-2.17, 6.08, -12.304], [-14.559, -1.143, -12.036], [-4.079, 2.462, -12.034], [-10.342, 3.62, -11.686], [-8.464, -0.04, -11.497], [-4.246, 0.011, -11.4], [-0.097, 0.039, -11.391], [-2.019, 3.748, -11.347], [-6.116, 3.774, -11.295], [-12.498, 0.081, -11.273], [-10.417, 3.59, -9.075], [-8.382, -0.006, -8.938], [-4.193, -0.003, -8.86], [-14.588, 3.604, -8.865], [-6.288, 3.622, -8.797], [-2.088, 3.636, -8.814], [-12.485, 0.023, -8.771], [-8.406, 2.391, -8.056], [-10.409, -1.278, -8.054], [-14.595, -1.2, -8.043], [-4.179, 2.412, -8.041], [-12.464, 2.458, -8.04], [-6.302, -1.168, -8.034], [-2.094, 6.048, -8.025], [-14.596, -1.204, -5.5], [-10.426, -1.204, -5.5], [-12.511, 2.408, -5.5], [-6.256, -1.204, -5.5], [-8.341, 2.408, -5.5], [-2.085, 6.019, -5.5], [-4.17, 2.408, -5.5], [-12.511, 0.0, -4.666], [-8.341, 0.0, -4.666], [-10.426, 3.612, -4.666], [-4.17, 0.0, -4.666], [-6.256, 3.612, -4.666], [0.0, 0.0, -4.666], [-2.085, 3.612, -4.666], [-12.511, 0.0, -2.112], [-8.341, 0.0, -2.112], [-10.426, 3.612, -2.112], [-4.17, 0.0, -2.112], [-6.256, 3.612, -2.112], [0.0, 0.0, -2.112], [-2.085, 3.612, -2.112], [-14.596, -1.204, -1.277], [-10.426, -1.204, -1.277], [-12.511, 2.408, -1.277], [-6.256, -1.204, -1.277], [-8.341, 2.408, -1.277], [-2.085, 6.019, -1.277], [-4.17, 2.408, -1.277], [-14.596, -1.204, 1.277], [-10.426, -1.204, 1.277], [-12.511, 2.408, 1.277], [-6.256, -1.204, 1.277], [-8.341, 2.408, 1.277], [-2.085, 6.019, 1.277], [-4.17, 2.408, 1.277], [-12.511, 0.0, 2.112], [-8.341, 0.0, 2.112], [-10.426, 3.612, 2.112], [-4.17, 0.0, 2.112], [-6.256, 3.612, 2.112], [0.0, 0.0, 2.112], [-2.085, 3.612, 2.112], [-12.511, 0.0, 4.666], [-8.341, 0.0, 4.666], [-10.426, 3.612, 4.666], [-4.17, 0.0, 4.666], [-6.256, 3.612, 4.666], [0.0, 0.0, 4.666], [-2.085, 3.612, 4.666], [-14.596, -1.204, 5.5], [-10.426, -1.204, 5.5], [-12.511, 2.408, 5.5], [-6.256, -1.204, 5.5], [-8.341, 2.408, 5.5], [-2.085, 6.019, 5.5], [-4.17, 2.408, 5.5], [-4.155, 2.343, 8.02], [-8.34, 2.342, 8.025], [-12.422, 2.378, 8.051], [-6.251, -1.228, 8.088], [-0.085, 2.418, 8.087], [-10.506, -1.16, 8.088], [-1.986, 6.066, 8.109], [-6.248, 3.551, 8.53], [-10.392, 3.64, 8.837], [-14.446, 3.635, 8.917], [-4.13, -0.059, 8.88], [-8.368, -0.064, 8.882], [-2.144, 3.649, 8.908], [-12.609, 0.004, 8.963], [-9.433, 3.868, 11.206], [-3.302, 3.903, 11.212], [-13.435, 3.875, 11.349], [-4.308, 0.302, 11.387], [-8.38, 0.269, 11.393], [-13.324, 0.245, 11.443], [-7.964, 2.376, 12.071], [-14.525, 2.06, 12.13], [-4.744, 2.398, 12.086], [-14.504, -1.558, 12.161], [-2.937, 5.988, 12.148], [-9.737, -1.289, 12.172], [-1.423, 3.855, 12.561], [-11.306, 3.844, 12.574], [-6.366, 3.784, 12.49], [-6.334, 0.183, 12.739], [-11.356, 0.256, 12.832], [-1.334, 0.268, 12.866], [-6.372, 5.431, 13.949], [-6.367, 2.175, 13.981], [-11.244, 2.134, 14.102], [-11.271, -1.672, 14.123], [-1.485, 2.165, 14.137], [-1.46, 5.539, 14.148], [-3.885, 5.637, 14.298], [-8.797, 2.094, 14.301], [-3.844, 2.088, 14.298], [-8.756, -1.601, 14.318], [-13.609, 2.058, 14.359], [-13.604, -1.558, 14.386], [-5.116, 0.235, 15.212], [-0.231, 0.249, 15.367], [-9.95, 0.249, 15.331], [-5.047, 3.848, 15.381], [-9.926, 3.848, 15.426], [-0.19, 3.854, 15.471], [-12.381, 0.253, 15.463], [-7.528, 0.233, 15.336], [-2.678, 0.251, 15.428], [-2.658, 3.854, 15.613], [-12.405, 3.848, 15.621], [-7.522, 3.851, 15.628], [-11.133, -1.543, 16.546], [-1.418, 2.025, 16.568], [-6.272, 2.007, 16.457], [-11.128, 2.029, 16.559], [-1.417, 5.689, 16.56], [-6.271, 5.693, 16.456], [-13.633, -1.55, 16.892], [-3.916, 2.015, 16.842], [-8.74, 1.999, 16.845], [-13.632, 2.036, 16.883], [-3.902, 5.7, 16.831], [-8.758, -1.517, 16.836], [-10.383, 0.239, 17.891], [-0.684, 3.858, 17.919], [-5.561, 3.853, 17.831], [-10.404, 3.858, 17.895], [-0.663, 0.241, 17.917], [-5.541, 0.238, 17.832], [-12.969, 0.244, 18.238], [-3.25, 3.856, 18.184], [-8.093, 3.853, 18.162], [-12.955, 3.852, 18.226], [-3.234, 0.243, 18.236], [-8.076, 0.236, 18.234], [-11.72, -1.557, 19.06], [-1.995, 2.054, 19.068], [-6.848, 2.052, 19.033], [-11.716, 2.042, 19.061], [-1.995, 5.656, 19.072], [-6.847, -1.574, 19.037], [-14.154, -1.57, 19.506], [-4.422, 2.05, 19.462], [-9.277, 2.052, 19.465], [-14.152, 2.052, 19.502], [-4.422, 5.654, 19.458], [-9.278, -1.573, 19.464], [-10.527, 0.24, 20.328], [-0.807, 3.853, 20.352], [-5.67, 3.852, 20.302], [-10.53, 3.851, 20.331], [-0.816, 0.24, 20.351], [-5.674, 0.239, 20.299], [-12.853, 0.24, 20.691], [-3.132, 3.852, 20.676], [-7.985, 3.85, 20.661], [-12.848, 3.85, 20.69], [-3.14, 0.239, 20.696], [-7.992, 0.238, 20.68], [-11.253, -1.566, 21.654], [-1.521, 2.047, 21.674], [-6.37, 2.046, 21.64], [-11.252, 2.044, 21.654], [-1.521, 5.658, 21.676], [-6.37, 5.657, 21.643], [-13.572, -1.569, 22.024], [-3.84, 2.049, 22.021], [-8.692, 2.049, 22.004], [-13.572, 2.046, 22.025], [-3.841, 5.651, 22.021], [-8.693, -1.573, 22.004], [-9.947, 0.238, 22.849], [-0.225, 3.85, 22.891], [-5.088, 3.85, 22.876], [-9.95, 3.85, 22.852], [-0.222, 0.239, 22.891], [-5.083, 0.239, 22.871], [-12.384, 0.238, 23.264], [-2.656, 3.851, 23.276], [-7.514, 3.85, 23.263], [-12.381, 3.85, 23.28], [-2.654, 0.239, 23.283], [-7.511, 0.239, 23.253], [-11.13, -1.56, 24.113], [-1.411, 2.046, 24.147], [-6.264, 2.041, 24.124], [-11.131, 2.034, 24.113], [-1.411, 5.654, 24.147], [-6.265, 5.657, 24.125], [-13.683, -1.562, 24.483], [-3.945, 2.047, 24.494], [-8.806, 2.035, 24.46], [-13.683, 2.037, 24.484], [-3.946, 5.653, 24.492], [-8.805, -1.561, 24.461], [-10.404, 0.236, 25.442], [-0.707, 3.85, 25.489], [-5.558, 3.849, 25.47], [-10.43, 3.848, 25.421], [-0.713, 0.238, 25.482], [-5.555, 0.238, 25.47], [-12.995, 0.236, 25.837], [-3.247, 3.85, 25.851], [-8.105, 3.847, 25.792], [-12.983, 3.848, 25.808], [-3.239, 0.238, 25.838], [-8.094, 0.237, 25.827], [-11.73, -1.555, 26.612], [-1.996, 2.052, 26.694], [-6.851, 2.045, 26.66], [-11.729, 2.025, 26.612], [-1.994, 5.647, 26.695], [-6.854, -1.571, 26.657], [-14.155, -1.576, 27.066], [-4.431, 2.048, 27.077], [-9.289, 2.034, 27.031], [-14.153, 2.047, 27.069], [-4.434, 5.654, 27.067], [-9.291, -1.566, 27.029]]}, "structure_relaxed_in_r2scan": {"lattice_angstrom": [[0.0, 7.223, 0.0], [-14.596, -3.612, 0.0], [6.473, 4.956, 44.828]], "species": ["Ge", "Ge", "Ge", "Ge", "Ge", "Ge", "Ni", "Ni", "Ni", "Ni", "Ni", "Ni", "Ni", "Ni", "Ni", "Ni", "Ni", "Ni", "Ge", "Ge", "Ge", "Ge", "Ge", "Ge", "Ni", "Ni", "Ni", "Ni", "Ni", "Ni", "Ni", "Ni", "Ni", "S", "S", "S", "S", "S", "S", "S", "Cd", "Cd", "Cd", "Cd", "Cd", "Cd", "Cd", "S", "S", "S", "S", "S", "S", "S", "Cd", "Cd", "Cd", "Cd", "Cd", "Cd", "Cd", "S", "S", "S", "S", "S", "S", "S", "Cd", "Cd", "Cd", "Cd", "Cd", "Cd", "Cd", "S", "S", "S", "S", "S", "S", "S", "Cd", "Cd", "Cd", "Cd", "Cd", "Cd", "Cd", "S", "S", "S", "S", "S", "S", "S", "Cd", "Cd", "Cd", "Cd", "Cd", "Cd", "Cd", "S", "S", "S", "S", "S", "S", "S", "Cd", "Cd", "Cd", "Cd", "Cd", "Cd", "Cd", "S", "S", "S", "S", "S", "S", "S", "Cd", "Cd", "Cd", "Cd", "Cd", "Cd", "Cd", "S", "S", "S", "S", "S", "S", "Ni", "Ni", "Ni", "Ni", "Ni", "Ni", "Ge", "Ge", "S", "Ge", "Ge", "Ge", "Ni", "Ni", "Ni", "Ni", "Ni", "Ni", "Ge", "Ge", "Ge", "Ge", "Ge", "Ge", "Ni", "Ni", "Ni", "Ni", "Ni", "Ni", "Ni", "Ni", "Ni", "Ni", "Ni", "Ni", "Ge", "Ge", "Ge", "Ge", "Ge", "Ge", "Ni", "Ni", "Ni", "Ni", "Ni", "Ni", "Ni", "Ni", "Ni", "Ni", "Ni", "Ni", "Ge", "Ge", "Ge", "Ge", "Ge", "Ge", "Ni", "Ni", "Ni", "Ni", "Ni", "Ni", "Ni", "Ni", "Ni", "Ni", "Ni", "Ni", "Ge", "Ge", "Ge", "Ge", "Ge", "Ge", "Ni", "Ni", "Ni", "Ni", "Ni", "Ni", "Ni", "Ni", "Ni", "Ni", "Ni", "Ni", "Ge", "Ge", "Ge", "Ge", "Ge", "Ge", "Ni", "Ni", "Ni", "Ni", "Ni", "Ni", "Ni", "Ni", "Ni", "Ni", "Ni", "Ni", "Ge", "Ge", "Ge", "Ge", "Ge", "Ge", "Ni", "Ni", "Ni", "Ni", "Ni", "Ni", "Ni", "Ni", "Ni", "Ni", "Ni", "Ni", "Ge", "Ge", "Ge", "Ge", "Ge", "Ge", "Ni", "Ni", "Ni", "Ni", "Ni", "Ni", "Ni", "Ni", "Ni", "Ni", "Ni", "Ni"], "cartesian_positions_angstrom": [[-2.408, 2.507, -16.987], [-2.456, 6.116, -16.893], [-7.267, 2.505, -16.845], [-7.298, -1.102, -16.818], [-12.197, 2.508, -16.856], [-12.149, -1.098, -16.846], [-14.496, -1.1, -16.574], [-9.632, 2.5, -16.526], [-4.729, 2.504, -16.569], [-14.535, 2.508, -16.489], [-9.628, -1.085, -16.446], [-4.751, -1.11, -16.434], [-3.09, 4.233, -15.642], [-3.091, 0.774, -15.647], [-7.987, 4.294, -15.54], [-7.997, 0.721, -15.528], [-12.923, 0.67, -15.537], [-12.923, -2.871, -15.536], [-10.304, 4.329, -15.122], [-5.392, 4.274, -15.083], [-10.295, 0.702, -15.057], [-5.397, 0.728, -15.088], [-0.684, 0.784, -15.093], [-0.676, 4.233, -15.081], [-6.598, -1.113, -14.473], [-1.887, 6.116, -14.497], [-11.535, -1.1, -14.393], [-11.622, 2.517, -14.454], [-6.751, 2.498, -14.323], [-9.138, 2.543, -14.108], [-4.171, 2.497, -14.155], [-14.067, -1.106, -14.106], [-13.983, 2.513, -14.099], [-12.603, 2.412, -12.379], [-10.592, -1.157, -12.331], [-8.03, 2.379, -12.298], [-6.323, -1.143, -12.283], [-2.167, 6.089, -12.3], [-14.601, -1.142, -12.026], [-4.101, 2.471, -12.029], [-10.344, 3.598, -11.724], [-8.459, -0.033, -11.519], [-4.245, 0.022, -11.414], [-0.092, 0.028, -11.402], [-2.046, 3.765, -11.352], [-6.132, 3.788, -11.297], [-12.519, 0.084, -11.3], [-10.417, 3.593, -9.076], [-8.38, -0.006, -8.936], [-4.191, -0.002, -8.853], [-14.585, 3.605, -8.854], [-6.288, 3.624, -8.784], [-2.088, 3.636, -8.803], [-12.488, 0.018, -8.776], [-8.407, 2.391, -8.072], [-10.409, -1.276, -8.072], [-14.596, -1.2, -8.057], [-4.178, 2.411, -8.054], [-12.46, 2.454, -8.056], [-6.298, -1.166, -8.046], [-2.092, 6.048, -8.036], [-14.596, -1.204, -5.5], [-10.426, -1.204, -5.5], [-12.511, 2.408, -5.5], [-6.256, -1.204, -5.5], [-8.341, 2.408, -5.5], [-2.085, 6.019, -5.5], [-4.17, 2.408, -5.5], [-12.511, 0.0, -4.666], [-8.341, 0.0, -4.666], [-10.426, 3.612, -4.666], [-4.17, 0.0, -4.666], [-6.256, 3.612, -4.666], [0.0, 0.0, -4.666], [-2.085, 3.612, -4.666], [-12.511, 0.0, -2.112], [-8.341, 0.0, -2.112], [-10.426, 3.612, -2.112], [-4.17, 0.0, -2.112], [-6.256, 3.612, -2.112], [0.0, 0.0, -2.112], [-2.085, 3.612, -2.112], [-14.596, -1.204, -1.277], [-10.426, -1.204, -1.277], [-12.511, 2.408, -1.277], [-6.256, -1.204, -1.277], [-8.341, 2.408, -1.277], [-2.085, 6.019, -1.277], [-4.17, 2.408, -1.277], [-14.596, -1.204, 1.277], [-10.426, -1.204, 1.277], [-12.511, 2.408, 1.277], [-6.256, -1.204, 1.277], [-8.341, 2.408, 1.277], [-2.085, 6.019, 1.277], [-4.17, 2.408, 1.277], [-12.511, 0.0, 2.112], [-8.341, 0.0, 2.112], [-10.426, 3.612, 2.112], [-4.17, 0.0, 2.112], [-6.256, 3.612, 2.112], [0.0, 0.0, 2.112], [-2.085, 3.612, 2.112], [-12.511, 0.0, 4.666], [-8.341, 0.0, 4.666], [-10.426, 3.612, 4.666], [-4.17, 0.0, 4.666], [-6.256, 3.612, 4.666], [0.0, 0.0, 4.666], [-2.085, 3.612, 4.666], [-14.596, -1.204, 5.5], [-10.426, -1.204, 5.5], [-12.511, 2.408, 5.5], [-6.256, -1.204, 5.5], [-8.341, 2.408, 5.5], [-2.085, 6.019, 5.5], [-4.17, 2.408, 5.5], [-4.164, 2.328, 8.009], [-8.33, 2.339, 8.018], [-12.432, 2.37, 8.038], [-6.255, -1.258, 8.077], [-0.074, 2.407, 8.073], [-10.508, -1.173, 8.073], [-1.993, 6.049, 8.088], [-6.24, 3.532, 8.646], [-10.4, 3.622, 8.849], [-14.467, 3.616, 8.935], [-4.139, -0.076, 8.892], [-8.365, -0.072, 8.89], [-2.13, 3.624, 8.916], [-12.598, -0.004, 8.996], [-9.425, 3.868, 11.196], [-3.324, 3.906, 11.171], [-13.444, 3.895, 11.333], [-4.306, 0.293, 11.392], [-8.382, 0.255, 11.396], [-13.371, 0.272, 11.437], [-7.954, 2.378, 12.057], [-14.565, 2.094, 12.103], [-4.762, 2.404, 12.064], [-14.53, -1.545, 12.142], [-2.88, 5.975, 12.114], [-9.791, -1.293, 12.166], [-1.435, 3.859, 12.542], [-11.307, 3.839, 12.554], [-6.376, 3.793, 12.47], [-6.342, 0.167, 12.726], [-11.353, 0.266, 12.858], [-1.37, 0.292, 12.877], [-6.382, 5.417, 13.94], [-6.374, 2.166, 13.951], [-11.264, 2.155, 14.095], [-11.282, -1.694, 14.116], [-1.491, 2.183, 14.125], [-1.46, 5.535, 14.137], [-3.881, 5.623, 14.27], [-8.794, 2.096, 14.299], [-3.851, 2.09, 14.281], [-8.76, -1.614, 14.3], [-13.617, 2.068, 14.344], [-13.604, -1.552, 14.37], [-5.13, 0.227, 15.192], [-0.239, 0.262, 15.329], [-9.969, 0.248, 15.293], [-5.052, 3.843, 15.352], [-9.928, 3.851, 15.407], [-0.205, 3.857, 15.444], [-12.399, 0.263, 15.416], [-7.542, 0.229, 15.267], [-2.683, 0.247, 15.331], [-2.661, 3.856, 15.593], [-12.413, 3.85, 15.645], [-7.524, 3.845, 15.641], [-11.128, -1.526, 16.538], [-1.424, 2.02, 16.559], [-6.267, 1.996, 16.44], [-11.124, 2.023, 16.548], [-1.425, 5.702, 16.548], [-6.271, 5.698, 16.452], [-13.622, -1.535, 16.894], [-3.89, 1.997, 16.828], [-8.714, 1.98, 16.848], [-13.626, 2.03, 16.887], [-3.883, 5.713, 16.819], [-8.729, -1.496, 16.836], [-10.388, 0.249, 17.884], [-0.69, 3.861, 17.899], [-5.562, 3.852, 17.799], [-10.423, 3.86, 17.871], [-0.657, 0.244, 17.901], [-5.539, 0.238, 17.826], [-12.982, 0.247, 18.254], [-3.262, 3.855, 18.176], [-8.119, 3.856, 18.159], [-12.96, 3.856, 18.226], [-3.242, 0.242, 18.252], [-8.091, 0.236, 18.267], [-11.731, -1.551, 19.037], [-2.003, 2.058, 19.04], [-6.862, 2.06, 18.986], [-11.73, 2.044, 19.045], [-2.003, 5.655, 19.04], [-6.86, -1.579, 19.004], [-14.162, -1.57, 19.52], [-4.429, 2.054, 19.468], [-9.287, 2.057, 19.487], [-14.159, 2.053, 19.523], [-4.428, 5.652, 19.46], [-9.286, -1.572, 19.483], [-10.538, 0.24, 20.32], [-0.823, 3.854, 20.336], [-5.684, 3.852, 20.279], [-10.546, 3.854, 20.317], [-0.834, 0.24, 20.337], [-5.683, 0.24, 20.284], [-12.862, 0.241, 20.712], [-3.144, 3.855, 20.684], [-7.99, 3.852, 20.674], [-12.855, 3.854, 20.705], [-3.154, 0.239, 20.717], [-7.995, 0.241, 20.71], [-11.233, -1.563, 21.646], [-1.498, 2.047, 21.662], [-6.346, 2.048, 21.624], [-11.231, 2.044, 21.646], [-1.497, 5.655, 21.663], [-6.345, 5.654, 21.631], [-13.551, -1.569, 22.038], [-3.814, 2.053, 22.034], [-8.662, 2.052, 22.026], [-13.55, 2.051, 22.037], [-3.814, 5.652, 22.037], [-8.661, -1.57, 22.024], [-9.925, 0.238, 22.836], [-0.204, 3.851, 22.887], [-5.069, 3.851, 22.867], [-9.931, 3.852, 22.825], [-0.205, 0.24, 22.884], [-5.064, 0.241, 22.855], [-12.361, 0.24, 23.297], [-2.633, 3.851, 23.297], [-7.492, 3.853, 23.291], [-12.358, 3.852, 23.318], [-2.633, 0.24, 23.326], [-7.485, 0.241, 23.299], [-11.107, -1.554, 24.112], [-1.391, 2.052, 24.153], [-6.242, 2.048, 24.127], [-11.106, 2.034, 24.111], [-1.392, 5.651, 24.153], [-6.242, 5.656, 24.13], [-13.667, -1.557, 24.496], [-3.928, 2.056, 24.505], [-8.787, 2.042, 24.478], [-13.667, 2.037, 24.494], [-3.929, 5.648, 24.505], [-8.787, -1.561, 24.478], [-10.426, 0.239, 25.455], [-0.736, 3.851, 25.512], [-5.577, 3.85, 25.482], [-10.449, 3.852, 25.414], [-0.746, 0.24, 25.49], [-5.581, 0.244, 25.472], [-13.02, 0.24, 25.87], [-3.26, 3.853, 25.884], [-8.124, 3.851, 25.821], [-13.016, 3.85, 25.83], [-3.265, 0.24, 25.86], [-8.115, 0.241, 25.855], [-11.746, -1.555, 26.608], [-2.015, 2.048, 26.721], [-6.871, 2.051, 26.689], [-11.744, 2.032, 26.608], [-2.012, 5.657, 26.724], [-6.871, -1.569, 26.679], [-14.17, -1.556, 27.102], [-4.446, 2.05, 27.109], [-9.307, 2.028, 27.062], [-14.167, 2.033, 27.101], [-4.448, 5.66, 27.102], [-9.308, -1.548, 27.064]]}}, {"contact_face": "(101)", "contact_strains_percent": [-4.6, -5.3], "area_angstrom2": 60.2, "formula": "Cd28Ge26Ni52S32", "electron_barrier_eV": 0.47, "hole_barrier_eV": 1.69, "interface_energy_J_per_m2": 0.98, "rough_electron_barrier_at_the_opposite_face_eV": 0.36, "k_mesh": [4, 4, 1], "largest_force_eV_per_angstrom": 0.049, "relaxation_settled": true, "thickest_mixed_layer_angstrom": 0.0, "contact_atoms": 78, "contact_atoms_over_3.6_angstrom_from_the_semiconductors": 56, "structure_from_the_learned_potential": {"lattice_angstrom": [[0.0, 7.223, 0.0], [-8.341, 0.0, 0.0], [3.86, 3.336, 40.353]], "species": ["Ni", "Ni", "Ni", "Ni", "Ni", "Ni", "Ge", "Ge", "Ge", "Ge", "Ni", "Ge", "Ge", "Ni", "Ni", "Ni", "Ni", "Ni", "S", "S", "S", "S", "Cd", "Cd", "Cd", "Cd", "S", "S", "S", "S", "Cd", "Cd", "Cd", "Cd", "S", "S", "S", "S", "Cd", "Cd", "Cd", "Cd", "S", "S", "S", "S", "Cd", "Cd", "Cd", "Cd", "S", "S", "S", "S", "Cd", "Cd", "Cd", "Cd", "S", "S", "S", "S", "Cd", "Cd", "Cd", "Cd", "S", "S", "S", "S", "Cd", "Cd", "Cd", "Cd", "S", "S", "S", "S", "Ni", "Ni", "Ni", "Ni", "Ni", "Ni", "Ge", "Ge", "Ni", "Ni", "Ge", "Ge", "Ni", "Ni", "Ni", "Ni", "Ni", "Ni", "Ge", "Ge", "Ge", "Ge", "Ni", "Ni", "Ni", "Ni", "Ni", "Ni", "Ge", "Ge", "Ni", "Ni", "Ni", "Ni", "Ge", "Ge", "Ni", "Ni", "Ni", "Ni", "Ni", "Ni", "Ge", "Ge", "Ge", "Ge", "Ni", "Ni", "Ni", "Ni", "Ni", "Ni", "Ge", "Ge", "Ni", "Ni", "Ni", "Ni", "Ge", "Ge"], "cartesian_positions_angstrom": [[-1.898, 0.941, -16.945], [-3.707, 2.751, -16.923], [-3.708, 6.411, -16.881], [-1.877, 4.715, -16.739], [-7.56, 4.578, -16.673], [-7.603, 1.018, -16.519], [-5.98, 6.424, -16.211], [-6.01, 2.722, -16.078], [-3.761, 4.612, -15.223], [-3.484, 0.781, -15.161], [-1.922, 2.829, -15.164], [-0.827, 0.844, -14.707], [-0.343, 4.496, -14.635], [-2.09, 6.068, -14.475], [-6.075, 4.619, -14.567], [-7.537, 6.533, -14.465], [-7.616, 2.463, -14.269], [-4.477, 2.63, -14.327], [-6.272, 5.98, -12.594], [-2.197, 6.016, -12.241], [-4.175, 2.452, -12.162], [-8.214, 2.407, -12.101], [-0.025, 7.146, -11.462], [-4.284, 7.237, -11.476], [-2.032, 3.604, -11.408], [-6.202, 3.718, -11.331], [-0.011, 7.207, -8.912], [-4.2, 7.22, -8.921], [-2.074, 3.608, -8.861], [-6.244, 3.647, -8.814], [-8.332, 2.393, -8.051], [-2.11, 6.024, -8.049], [-4.159, 2.398, -8.046], [-6.271, 6.054, -8.018], [-6.256, 6.019, -5.5], [-8.341, 2.408, -5.5], [-2.085, 6.019, -5.5], [-4.17, 2.408, -5.5], [-4.17, 7.223, -4.666], [-6.256, 3.612, -4.666], [0.0, 0.0, -4.666], [-2.085, 3.612, -4.666], [-4.17, 7.223, -2.112], [-6.256, 3.612, -2.112], [0.0, 0.0, -2.112], [-2.085, 3.612, -2.112], [-6.256, 6.019, -1.277], [-8.341, 2.408, -1.277], [-2.085, 6.019, -1.277], [-4.17, 2.408, -1.277], [-6.256, 6.019, 1.277], [-8.341, 2.408, 1.277], [-2.085, 6.019, 1.277], [-4.17, 2.408, 1.277], [-4.17, 7.223, 2.112], [-6.256, 3.612, 2.112], [0.0, 0.0, 2.112], [-2.085, 3.612, 2.112], [-4.17, 7.223, 4.666], [-6.256, 3.612, 4.666], [0.0, 0.0, 4.666], [-2.085, 3.612, 4.666], [-6.256, 6.019, 5.5], [-8.341, 2.408, 5.5], [-2.085, 6.019, 5.5], [-4.17, 2.408, 5.5], [-1.945, 6.04, 8.014], [-4.322, 2.43, 8.035], [-0.007, 2.423, 8.064], [-6.183, 5.912, 8.143], [-2.153, 3.575, 8.629], [-4.086, 7.212, 8.649], [-8.217, 0.023, 8.868], [-6.328, 3.536, 9.266], [-3.001, 0.708, 10.992], [-2.974, 4.261, 11.008], [-7.908, 0.694, 11.445], [-7.905, 4.339, 11.521], [-6.599, 2.528, 11.886], [-6.632, 6.132, 12.026], [-3.676, 6.111, 12.154], [-3.674, 2.49, 12.199], [-1.487, 0.676, 12.546], [-1.492, 4.283, 12.564], [-5.2, 0.702, 12.535], [-5.21, 4.302, 12.532], [-7.329, 0.724, 13.637], [-7.315, 4.287, 13.668], [-2.066, 6.097, 13.978], [-2.043, 2.483, 14.003], [-3.536, 0.688, 14.196], [-3.547, 4.286, 14.187], [-5.4, 6.109, 14.308], [-5.408, 2.484, 14.295], [-1.034, 0.669, 15.087], [-1.04, 4.303, 15.091], [-7.67, 6.118, 15.094], [-7.663, 2.486, 15.13], [-5.168, 0.689, 15.928], [-5.17, 4.291, 15.922], [-3.462, 2.494, 16.077], [-3.455, 6.096, 16.058], [-0.906, 2.486, 16.865], [-0.876, 6.102, 16.879], [-7.438, 0.682, 16.832], [-7.44, 4.298, 16.809], [-2.299, 0.678, 17.097], [-2.288, 4.3, 17.108], [-5.766, 2.493, 17.35], [-5.762, 6.1, 17.33], [-4.293, 0.693, 18.199], [-4.288, 4.29, 18.197], [-7.743, 2.483, 18.596], [-7.703, 6.106, 18.635], [-2.588, 2.49, 18.877], [-2.595, 6.103, 18.836], [-0.788, 0.671, 18.869], [-0.771, 4.308, 18.884], [-6.516, 0.716, 19.48], [-6.505, 4.26, 19.442], [-4.824, 2.492, 19.655], [-4.836, 6.106, 19.614], [-2.438, 0.655, 20.523], [-2.444, 4.329, 20.501], [-0.715, 2.461, 20.703], [-0.743, 6.124, 20.737], [-6.486, 2.501, 21.321], [-6.535, 6.088, 21.208], [-4.724, 0.665, 21.32], [-4.713, 4.331, 21.32], [-7.794, 0.69, 21.698], [-7.864, 4.285, 21.6], [-3.013, 2.494, 21.838], [-3.025, 6.105, 21.978], [-1.473, 0.682, 22.754], [-1.508, 4.306, 22.71], [-4.967, 2.526, 23.076], [-5.125, 6.148, 23.06]]}, "structure_relaxed_in_r2scan": {"lattice_angstrom": [[0.0, 7.223, 0.0], [-8.341, 0.0, 0.0], [3.866, 3.342, 40.356]], "species": ["Ni", "Ni", "Ni", "Ni", "Ni", "Ni", "Ge", "Ge", "Ge", "Ge", "Ni", "Ge", "Ge", "Ni", "Ni", "Ni", "Ni", "Ni", "S", "S", "S", "S", "Cd", "Cd", "Cd", "Cd", "S", "S", "S", "S", "Cd", "Cd", "Cd", "Cd", "S", "S", "S", "S", "Cd", "Cd", "Cd", "Cd", "S", "S", "S", "S", "Cd", "Cd", "Cd", "Cd", "S", "S", "S", "S", "Cd", "Cd", "Cd", "Cd", "S", "S", "S", "S", "Cd", "Cd", "Cd", "Cd", "S", "S", "S", "S", "Cd", "Cd", "Cd", "Cd", "S", "S", "S", "S", "Ni", "Ni", "Ni", "Ni", "Ni", "Ni", "Ge", "Ge", "Ni", "Ni", "Ge", "Ge", "Ni", "Ni", "Ni", "Ni", "Ni", "Ni", "Ge", "Ge", "Ge", "Ge", "Ni", "Ni", "Ni", "Ni", "Ni", "Ni", "Ge", "Ge", "Ni", "Ni", "Ni", "Ni", "Ge", "Ge", "Ni", "Ni", "Ni", "Ni", "Ni", "Ni", "Ge", "Ge", "Ge", "Ge", "Ni", "Ni", "Ni", "Ni", "Ni", "Ni", "Ge", "Ge", "Ni", "Ni", "Ni", "Ni", "Ge", "Ge"], "cartesian_positions_angstrom": [[-1.895, 0.956, -16.957], [-3.719, 2.748, -16.931], [-3.731, 6.417, -16.914], [-1.889, 4.745, -16.708], [-7.578, 4.61, -16.704], [-7.622, 1.023, -16.507], [-5.974, 6.434, -16.226], [-6.008, 2.732, -16.09], [-3.753, 4.628, -15.203], [-3.469, 0.752, -15.171], [-1.902, 2.827, -15.201], [-0.843, 0.822, -14.698], [-0.311, 4.502, -14.637], [-2.089, 6.032, -14.398], [-6.073, 4.597, -14.588], [-7.502, 6.542, -14.481], [-7.63, 2.452, -14.291], [-4.436, 2.617, -14.363], [-6.311, 6.001, -12.588], [-2.224, 5.991, -12.169], [-4.188, 2.45, -12.178], [-8.193, 2.405, -12.101], [-0.04, 7.141, -11.462], [-4.321, 7.24, -11.498], [-2.031, 3.557, -11.42], [-6.191, 3.741, -11.348], [-0.018, 7.211, -8.898], [-4.208, 7.225, -8.922], [-2.078, 3.604, -8.859], [-6.245, 3.65, -8.816], [-8.332, 2.4, -8.06], [-2.12, 6.024, -8.064], [-4.163, 2.398, -8.055], [-6.273, 6.058, -8.025], [-6.256, 6.019, -5.5], [-8.341, 2.408, -5.5], [-2.085, 6.019, -5.5], [-4.17, 2.408, -5.5], [-4.17, 7.223, -4.666], [-6.256, 3.612, -4.666], [0.0, 0.0, -4.666], [-2.085, 3.612, -4.666], [-4.17, 7.223, -2.112], [-6.256, 3.612, -2.112], [0.0, 0.0, -2.112], [-2.085, 3.612, -2.112], [-6.256, 6.019, -1.277], [-8.341, 2.408, -1.277], [-2.085, 6.019, -1.277], [-4.17, 2.408, -1.277], [-6.256, 6.019, 1.277], [-8.341, 2.408, 1.277], [-2.085, 6.019, 1.277], [-4.17, 2.408, 1.277], [-4.17, 7.223, 2.112], [-6.256, 3.612, 2.112], [0.0, 0.0, 2.112], [-2.085, 3.612, 2.112], [-4.17, 7.223, 4.666], [-6.256, 3.612, 4.666], [0.0, 0.0, 4.666], [-2.085, 3.612, 4.666], [-6.256, 6.019, 5.5], [-8.341, 2.408, 5.5], [-2.085, 6.019, 5.5], [-4.17, 2.408, 5.5], [-1.95, 6.014, 8.008], [-4.312, 2.404, 8.027], [0.0, 2.405, 8.043], [-6.174, 5.894, 8.127], [-2.136, 3.542, 8.677], [-4.085, 7.185, 8.697], [-8.219, -0.003, 8.874], [-6.319, 3.496, 9.278], [-2.962, 0.716, 11.005], [-2.952, 4.262, 11.023], [-7.884, 0.695, 11.406], [-7.89, 4.345, 11.468], [-6.602, 2.536, 11.898], [-6.653, 6.138, 12.07], [-3.676, 6.123, 12.164], [-3.709, 2.495, 12.2], [-1.453, 0.668, 12.547], [-1.471, 4.286, 12.569], [-5.215, 0.698, 12.556], [-5.221, 4.314, 12.56], [-7.353, 0.734, 13.647], [-7.349, 4.286, 13.67], [-2.086, 6.099, 13.97], [-2.07, 2.482, 13.979], [-3.549, 0.686, 14.213], [-3.557, 4.289, 14.205], [-5.43, 6.108, 14.325], [-5.436, 2.486, 14.301], [-1.074, 0.678, 15.111], [-1.083, 4.304, 15.114], [-7.703, 6.122, 15.068], [-7.688, 2.492, 15.112], [-5.173, 0.691, 15.928], [-5.175, 4.29, 15.923], [-3.442, 2.496, 16.053], [-3.438, 6.095, 16.042], [-0.9, 2.487, 16.875], [-0.877, 6.103, 16.888], [-7.415, 0.682, 16.846], [-7.42, 4.3, 16.819], [-2.317, 0.681, 17.115], [-2.306, 4.298, 17.128], [-5.753, 2.493, 17.36], [-5.754, 6.098, 17.343], [-4.31, 0.688, 18.207], [-4.304, 4.301, 18.208], [-7.735, 2.482, 18.585], [-7.712, 6.106, 18.62], [-2.621, 2.49, 18.882], [-2.629, 6.106, 18.848], [-0.798, 0.671, 18.855], [-0.776, 4.301, 18.872], [-6.547, 0.706, 19.492], [-6.536, 4.27, 19.463], [-4.834, 2.495, 19.657], [-4.849, 6.113, 19.636], [-2.419, 0.655, 20.525], [-2.43, 4.34, 20.494], [-0.679, 2.457, 20.657], [-0.708, 6.127, 20.708], [-6.48, 2.509, 21.302], [-6.532, 6.09, 21.233], [-4.704, 0.679, 21.314], [-4.687, 4.337, 21.315], [-7.783, 0.697, 21.72], [-7.868, 4.283, 21.616], [-2.998, 2.507, 21.803], [-3.036, 6.11, 21.966], [-1.471, 0.693, 22.736], [-1.517, 4.324, 22.698], [-4.965, 2.551, 23.035], [-5.128, 6.176, 23.062]]}}], "notes_on_the_results": {"notes": ["in cells 2, 3 and 4 the two interfaces together are rich in the semiconductor's anions, as the search could choose among a face's endings and add atoms; a real contact with fewer to draw on could have another barrier", "at electron barriers under 0.18 eV the Fermi level is inside r²SCAN's own conduction band, whose electrons may hold the barrier up", "the search could add or remove atoms at the chemical potentials given, as if from a reservoir, and the interface energy includes what that gained; had the two crystals been their only source, with pure elements left over, the same cells would give 1.37 J/m², or less if those elements reacted in turn", "the calculated gap is 0.2 to 0.4 eV narrower than the measured one"]}, "run_times": ["structure search with the learned potential PET-MAD, 4 runs (138 to 281 atoms): 955 to 1,970 s each on 16 vCPUs (AMD EPYC).", "r²SCAN relaxation in our DFT code, 2 runs (254 to 281 atoms): 450 to 557 s each on 60 vCPUs (Intel Xeon).", "r²SCAN single point in our DFT code (254 atoms): 1,669 s on 60 vCPUs (Intel Xeon).", "r²SCAN relaxation in our DFT code, 2 runs (138 to 185 atoms): 148 to 500 s each on 16 vCPUs (AMD EPYC, Intel Xeon).", "r²SCAN single point in our DFT code, 2 runs (185 to 281 atoms): 349 to 350 s each on 60 vCPUs (AMD EPYC).", "r²SCAN single point in our DFT code (138 atoms): 366 s on 16 vCPUs (AMD EPYC)."]}